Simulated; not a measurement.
{"formula": "TlYHgF6", "space_group": "P312", "property": "electric field gradients and quadrupole couplings", "method": {"name": "r²SCAN", "program": "dft", "known_error": "These runs use's own PAW data, which differ from the ground state's."}, "notes": ["The gradients are for atoms at rest. Vzz is the tensor's principal value of largest size. A coupling is the size of eQVzz/h, for the isotope's tabulated quadrupole moment Q (Stone, IAEA, INDC(NDS)-0833, 2021).", "Spin–orbit coupling is left out, which can move the gradients at and beside Tl and Hg. In our tests it moved some heavy elements' by next to nothing, and Bi's in Bi₂Se₃ by over half.", "We haven't compared a gradient at Tl and Hg with measurement, so the known error doesn't cover it.", "The remaining notes are on the crystal's structure and ground state.", "The gap of a halide in r²SCAN is typically 25 to 35% too narrow, by our tests."], "structure": {"cell": {"a": 6.15, "c": 5.44}, "sites": [["Tl", "1a", 0, 0, 0], ["Y", "1d", "1/3", "2/3", 0.5], ["Hg", "1f", "2/3", "1/3", 0.5], ["F", "6l", 0.0161, 0.3835, 0.712]], "relaxed_in": "r²SCAN", "starting_structure": "a calculated one from the Alexandria database"}, "values": {"sites": {"Tl": {"Vzz_1e21_V_per_m2": 1.15, "asymmetry": 0.0}, "Y": {"Vzz_1e21_V_per_m2": 5.33, "asymmetry": 0.0}, "Hg": {"Vzz_1e21_V_per_m2": 9.96, "asymmetry": 0.0, "Vzz_axis": "along c", "isotope": "201Hg", "quadrupole_coupling_size_MHz": 93.2, "highest_NQR_line_MHz": 46.6}, "F": {"Vzz_1e21_V_per_m2": 5.3, "asymmetry": 0.48}}}, "ground_state": {"method": "r²SCAN", "program": "dft", "energy_above_hull_meV_per_atom": 124, "magnetic_order": "none"}, "run_times": {"this_property": ["r²SCAN single point with electric field gradients (9 atoms, 252 k-points): 8 s on 4 vCPUs (AMD EPYC)."]}}